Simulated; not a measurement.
{"formula": "Rh5Zn", "space_group": "P4/mmm", "property": "plasma frequency and Fermi velocity", "method": {"name": "r²SCAN", "program": "The DFT code and BoltzTraP2 26.3.1", "known_error": "In our tests on 28 metals, its plasma frequencies missed the measured ones by 13% in the median and were mostly too high, most of all in the magnets Fe and FeSn, at 1.7 and 2.6 times the measured."}, "notes": ["BoltzTraP2 interpolated the bands from 598 irreducible k-points. The sums over the Fermi surface are at 300 K, without spin–orbit coupling. The plasma frequency is Drude's, unscreened. All electrons are taken to have one mean free path λ, which isn't calculated. Correlations that make electrons heavier are left out."], "structure": {"cell": {"a": 2.708, "c": 11.155}, "sites": [["Rh", "1a", 0, 0, 0], ["Rh", "2g", 0, 0, 0.3362], ["Rh", "2h", 0.5, 0.5, 0.1697], ["Zn", "1d", 0.5, 0.5, 0.5]], "relaxed_in": "r²SCAN", "starting_structure": "a calculated one from the Alexandria database"}, "values": {"plasma_frequency_eV": 6.35, "rms_fermi_velocity_1e5_m_per_s": 4.08, "resistivity_times_mean_free_path_1e-16_ohm_m2": 5.32, "lowest_plasma_frequency_eV": 5.17, "highest_plasma_frequency_eV": 6.86, "resistivity_times_mean_free_path_along_best_axis_1e-16_ohm_m2": 4.5, "resistivity_times_mean_free_path_along_worst_axis_1e-16_ohm_m2": 8.38}, "ground_state": {"method": "r²SCAN", "program": "dft", "energy_above_hull_meV_per_atom": 46, "magnetic_order": "none"}, "notes_on_the_results": {"notes": ["The plasma frequency is 6.86 eV in the ab plane and 5.17 along c, with a root mean square of 6.35. On their own k-mesh, these sums have 1.27 states per eV and atom at the Fermi level.", "The resistivity times λ is 4.50 × 10⁻¹⁶ Ω m² in the ab plane and 8.38 along c, with a harmonic mean of 5.32."]}, "run_times": {"this_property": ["r²SCAN single point with band energies, 4 runs (6 atoms, 600 k-points): from 9 s (bands at 320 k-points) to 29 s (bands at 225 k-points) on 4 vCPUs, summing to 71 s.", "r²SCAN single point with band energies (6 atoms, 600 k-points, bands at 598 k-points): 10 s on 16 vCPUs (Intel Xeon).", "BoltzTraP2, band interpolation and Boltzmann transport, 3 runs (6 atoms): from 10 s (13 bands, 598 irreducible k-points) to 14 s (14 bands, 225 irreducible k-points) on 4 vCPUs (AMD EPYC), summing to 35 s.", "Together these used 9.7 vCPU-minutes."]}}